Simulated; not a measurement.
{"formula": "Ag3Mg2RuO6", "space_group": "C2/m", "property": "magnetocrystalline anisotropy and orbital moments", "method": {"name": "r²SCAN with spin–orbit coupling, in the projected form, by second variation", "program": "dft", "known_error": "On insulators with first-row d³ or high-spin d⁵ ions in our tests, it missed the measured anisotropy by up to 0.35 meV per magnetic atom. On eight of those in the DFT code, second variation missed by up to 0.13 meV, which was half of that crystal's measured value, and gave the wrong sign for one with a tiny anisotropy. r²SCAN has no unique form for spins that can tilt. On 60 random magnets with small cells, in the DFT code but with older PAW data and coarser k-meshes, the spin–orbit part in its multicollinear form, which we trust less, differed from the projected form's by a median of 21%, and had the other sign for 6. In the projected form, second variation came within 10% of self-consistent runs for 56 of the 58 of those that had both."}, "notes": ["In the calculated order, spins are opposed in all of the Ru–Ru pairs at 5.22 Å and in none at 5.28 Å. The real crystal's pattern can be another.", "With 4d and 5d ions we have set three insulators against measurements, whose sizes are uncertain by a factor of two or three. For SrRu₂O₆ and NaOsO₃ r²SCAN gave the measured easy axis, but a smaller size, by up to about five times, or fifteen with canting left out. For (NH₄)₂ReF₆, with rubidium standing in for its ammonium, it gave about twice the size that a powder's susceptibility suggests, and the other sign.", "The anisotropy is for 0 K, and includes the dipolar energy. We haven't tested the orbital moments against measurements.", "An element's sites are numbered as they come in the structure.", "The remaining notes are on the crystal's structure and ground state.", "r²SCAN can choose the wrong magnetic order, or give one to a crystal that really has none."], "caution": "The crystal's structure or ground state is in some doubt; see the notes after the results.", "structure": {"cell": {"a": 5.283, "b": 8.993, "c": 6.422, "beta": 113.26}, "sites": [["Ag", "2a", 0, 0, 0], ["Ag", "4g", 0, 0.3306, 0], ["Mg", "4h", 0, 0.3341, 0.5], ["Ru", "2c", 0, 0, 0.5], ["O", "4i", 0.4003, 0, 0.6832], ["O", "8j", 0.0752, 0.1587, 0.3218]], "relaxed_in": "r²SCAN", "starting_structure": "a calculated one from the Alexandria database"}, "values": {"anisotropy_constant_MJ_per_m3": 0.73, "anisotropy_energy_meV_per_magnetic_atom": 0.64, "easy_axis": "[304]", "hard_axis": "b", "direction_is_clear_of_the_known_error": true, "orbital_moments_μB": {"spins along [304]": {"Ru": -0.007, "O2": 0.005}, "spins along [1 0 −0.24]": {"Ru": -0.01, "O2": 0.004}}}, "ground_state": {"method": "r²SCAN", "program": "dft", "energy_above_hull_meV_per_atom": 24, "magnetic_order": "antiferromagnetic"}, "notes_on_the_results": {"notes": ["Spin–orbit coupling is added to the collinear state by second variation. In r²SCAN the spin moments within atomic spheres are Ru ±1.61, O1 ±0.08, O2 ±0.09 μB. Without spin–orbit coupling, and on a rough k-mesh, the gap is about 0.9 eV.", "The easiest direction is [304]. Spins along [1 0 −0.24] cost 0.64 meV per magnetic atom more, and along b, the hardest, 0.74. The barrier between the first two is K = 0.73 MJ/m³.", "In meV per magnetic atom, the energy along [1 0 −0.24] less that along [304] is made of +0.64 from spin–orbit coupling in second variation and −0.01 from the dipolar fields between the atoms (without a sample's shape). Half the change in each element's spin–orbit energy is Ag −0.09, Mg +0.00, Ru +0.73, O −0.01. That splits what two elements cause together equally between them, and would add up to the first part if second order were exact.", "Orbital moments are means over a site's atoms, projected on orthogonalised (Löwdin) atomic orbitals, in second variation, and positive where parallel to the atom's spin.", "The dipolar part is summed over the spin density of the run without spin–orbit coupling. It leaves out each atom's field on itself, taking an atom to be all the points that lie nearest to it. With touching spheres as the atoms, it would be +0.00 meV per magnetic atom, in place of −0.01.", "In its projected form, r²SCAN sees the spin density only along the direction that is being tested, so a tilt of the spins away from that direction has no exchange field.", "The finest k-mesh has 432 points, with a smearing of 0.05 eV. The directions are compared by their free energies at that smearing. The PAW data and the cutoff, of 594 eV, are the defaults of the DFT code.", "The remaining notes are on the crystal's structure and ground state.", "Started from a learned potential's guess instead, DFT relaxes the crystal into another form, with space group C2/m and 12.48 Å³ per atom, which is 98 meV per atom lower, and which the energy above the hull doesn't count.", "Without a U, the gap in r²SCAN of a compound with moments on an open d shell can be several times too narrow.", "The ground state leaves out spin–orbit coupling, which is strong on Ru, and can change or remove the moments, and with them the order and any gap."]}, "run_times": {"this_property": ["r²SCAN single point (24 atoms, 54 k-points, spin-polarised): 89 s on 4 vCPUs (Intel Xeon).", "NumPy and SciPy, dipolar sum over the spin density: 41 s on 4 vCPUs (Intel Xeon).", "r²SCAN single point with force-theorem magnetic anisotropy, continued from the converged state (24 atoms, 54 k-points, 432-point k-mesh for the non-self-consistent bands, spin-polarised): 14 min on 4 vCPUs (Intel Xeon).", "Together these used 64 vCPU-minutes."]}}